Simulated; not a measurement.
{"formula": "RbSnSbTe3", "space_group": "P2_1/m", "property": "Mössbauer parameters", "of": {"nucleus": "119Sn"}, "method": {"name": "r²SCAN+rVV10", "program": "dft", "known_error": "In our tests its isomer shifts missed 27 measured ones by 0.12 mm/s on average, and its splittings were typically a quarter off, and too large for tin(II)."}, "notes": ["The parameters are for atoms at rest. Velocities are for the γ ray of 23.87 keV. The splitting has the sign of eQVzz, for the excited level's tabulated quadrupole moment Q of −132 mb (Stone, IAEA, INDC(NDS)-0833, 2021).", "The isomer shift is against CaSnO₃ or SnO₂, from the density at the nucleus by a straight line that is fitted to the measured shifts of 27 sites. How well it ranks similar crystals hasn't been tested.", "Spin–orbit coupling is left out, which can move the gradients at and beside Sn, Sb and Te. In our tests it moved some heavy elements' by next to nothing, and Bi's in Bi₂Se₃ by over half.", "The remaining notes are on the crystal's structure and ground state.", "Without spin–orbit coupling, a narrow gap in r²SCAN+rVV10 of a compound of Sb, Te, Hg or Tl can be too wide as well as too narrow.", "With spin–orbit coupling a gap in r²SCAN+rVV10 is usually too narrow, so it needn't be nearer the real one than the gap without."], "values": {"sites": {"Sn": {"isomer_shift_mm_per_s": 2.81, "quadrupole_splitting_mm_per_s": 0.8, "Vzz_1e21_V_per_m2": -9.66, "asymmetry": 0.04, "Vzz_axis": "at 45° to its shortest bond (to Te)"}}}, "structure": {"cell": {"a": 9.381, "b": 4.382, "c": 11.751, "beta": 109.91}, "sites": [["Rb", "2e", 0.2266, 0.25, 0.275], ["Sn", "2e", 0.1282, 0.25, 0.5524], ["Sb", "2e", 0.6337, 0.25, 0.1536], ["Te", "2e", 0.1192, 0.25, 0.7935], ["Te", "2e", 0.6076, 0.25, 0.8968], ["Te", "2e", 0.6501, 0.25, 0.4289]], "relaxed_in": "r²SCAN+rVV10", "starting_structure": "a calculated one from the Alexandria database"}, "ground_state": {"method": "r²SCAN+rVV10", "program": "dft", "energy_above_hull_meV_per_atom": 12, "magnetic_order": "none"}, "notes_on_the_results": {"notes": ["By Löwdin's projections, Sn's valence shell holds 1.67 s and 2.25 p electrons, of which the p orbital along the axis of Vzz holds 0.82 electrons, and the two across it 0.71 each on average. These counts move charge from anions to cations, so they compare only between sites with like neighbours, and to about 0.03 electron. In our tests an imbalance of under 0.2 electron followed the gradient poorly. In a few test crystals an s electron was worth about +3.6 mm/s of shift, and a p electron −0.4."]}, "run_times": {"this_property": ["r²SCAN+rVV10 single point with electric field gradients (12 atoms, 96 k-points): 31 s on 16 vCPUs (Intel Xeon).", "r²SCAN+rVV10 single point (12 atoms, 96 k-points): 19 s on 16 vCPUs (Intel Xeon).", "Together these used 13 vCPU-minutes."]}}